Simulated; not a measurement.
{"formula": "GaAlN2", "space_group": "Pmc2_1", "property": "spin–orbit splittings at the band edges", "method": {"name": "r²SCAN with spin–orbit coupling", "program": "dft", "known_error": "In our tests on 11 semiconductors with no atom heavier than tellurium, r²SCAN's split-off energies were typically 5% under the measured ones (in Carrier and Wei, arXiv:cond-mat/0403409), while its gaps are usually too narrow, and its spin splittings have had only one test against measurement (Sakano et al., arXiv:1205.3005)."}, "notes": ["The bands, and so the gap, were made self-consistent with spin–orbit coupling, with no atom moved.", "Coordinates of k are in the reciprocal axes of the conventional cell.", "The remaining notes are on the crystal's structure and ground state.", "The gap in r²SCAN is typically 20 to 30% too narrow, by our tests."], "values": {"r²SCAN_gap_without_the_coupling_eV": 3.56, "r²SCAN_gap_with_the_coupling_eV": 3.56, "valence_top_at": "near k = (0.01, 0.01, 0.01)", "conduction_bottom_at": "Γ", "valence_spin_splitting_meV": 7, "valence_spin_splitting_coefficient_α_eV_Å": 0.21, "conduction_spin_splitting_meV": 0, "conduction_spin_splitting_coefficient_α_eV_Å": "under 0.05"}, "structure": {"cell": {"a": 3.145, "b": 5.438, "c": 5.093}, "sites": [["Ga", "2a", 0, 0.1683, 0], ["Al", "2b", 0.5, 0.3342, 0.4995], ["N", "2a", 0, 0.1734, 0.385], ["N", "2b", 0.5, 0.3404, 0.8712]], "relaxed_in": "r²SCAN", "starting_structure": "an ordered model of a disordered alloy, made by putting other elements into a structure from the Materials Project or the Crystallography Open Database and relaxing it with the learned potential PET-OMat"}, "ground_state": {"method": "r²SCAN", "program": "dft", "energy_above_hull_meV_per_atom": 3, "magnetic_order": "none"}, "notes_on_the_results": {"notes": ["Without the coupling, the valence edge at Γ has three levels within 64 meV. With it, the second pair of levels there lies 13 meV lower than the first, and the third 68 meV lower. The closest fit to one threefold level has a split-off energy of 18 meV. That doesn't count as a value, since unrelated levels can fit so small an energy by chance.", "Without the coupling, the conduction edge isn't a threefold level that lies clear of the other bands, so it gets no split-off energy.", "Spins at the valence edge: the band's two branches lie 6.6 meV apart. The edge lies 0.027 Å⁻¹ from Γ, where time reversal makes them meet, and 1.7 meV higher than the band there. Near Γ they part by 2αk, with a linear coefficient α of 0.21 eV Å along [1 0 0] and next to nothing across it. The spins keep mostly to one axis, along [0 1 0]. Their component along it makes up 100% of their squared length, with each direction of k weighted by its splitting squared. By the same measure, Rashba's pattern makes up 55%.", "Spins at the conduction edge: the band's two branches lie within 1 meV of each other. Near Γ they have no splitting that is linear in k, or one with a coefficient under 0.05 eV Å."]}, "run_times": {"this_property": ["r²SCAN+SOC single point with band energies (8 atoms, 108 k-points, with a search for the band edges over many further k-points): 11 s on 16 vCPUs (AMD EPYC)."]}}